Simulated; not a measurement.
{"formula": "MgPtCm2O6", "space_group": "P2_1/c", "property": "relaxed structure and formation energy", "method": {"name": "r²SCAN", "program": "dft", "known_error": "On compounds of Pa to Cm in our tests, with or without rVV10, it missed over 50 measured formation enthalpies by 0.07 to 0.08 eV per atom and 147 volumes by 2.2% on average."}, "notes": ["DFT took every step of the relaxation. No distortion of lower symmetry was looked for, except any that an order of spins or orbitals brings, so the crystal may be unstable against one.", "The values with spin–orbit coupling rest on a further run, with no atom moved and the spins started along c. All the others leave it out. With Pa to Cm we haven't tested the coupling's effect on the formation energy against measurement, and it can differ much between functionals and between programs.", "The hull is built from a list of measured and predicted phases of these elements, in the same method. Most of those were relaxed by a learned potential and then loosely by DFT, which in a few left the potential's cell as it was.", "In our tests the cohesive energies of 22 transition metals missed by 0.4 eV per atom on average, and a compound carries its elements' errors in proportion.", "In our tests the cohesive energies of Th to Cm missed by up to 1 eV per atom.", "The density takes Cm's mass number as 247.", "A label such as O1 counts that element's sites, in the structure's order.", "Our list of phases has no other structure of this formula, so none was compared.", "Nearly all the compounds of Cm from which the hull is built are copies of like elements' compounds, so a missing competing phase is likelier than usual.", "Curium has no stable isotope, so this crystal is radioactive.", "The gap in r²SCAN is typically 20 to 30% too narrow, by our tests.", "With spin–orbit coupling a gap in r²SCAN is usually too narrow, so it needn't be nearer the real one than the gap without.", "r²SCAN can choose the wrong magnetic order, or give one to a crystal that really has none."], "structure": {"cell": {"a": 5.44, "b": 5.703, "c": 9.496, "beta": 124.74}, "sites": [["Mg", "2a", 0, 0, 0], ["Pt", "2d", 0.5, 0, 0.5], ["Cm", "4e", 0.2661, 0.0623, 0.7494], ["O", "4e", 0.1509, 0.0319, 0.2521], ["O", "4e", 0.2513, 0.6993, 0.0516], ["O", "4e", 0.3593, 0.2038, 0.0528]], "relaxed_in": "r²SCAN", "before_relaxation": {"source": "a guess, made by putting other elements into another crystal's structure, with its cell estimated from like compounds, by learned potentials and a fit to DFT's volumes", "space_group": "P2_1/c", "cell": {"a": 5.483, "b": 5.596, "c": 9.539, "beta": 124.88}, "sites": [["Mg", "2a", 0, 0, 0], ["Pt", "2d", 0.5, 0, 0.5], ["Cm", "4e", 0.2683, 0.0666, 0.749], ["O", "4e", 0.1431, 0.0383, 0.2521], ["O", "4e", 0.2507, 0.6981, 0.0544], ["O", "4e", 0.3651, 0.202, 0.0572]]}}, "values": {"formation_energy_eV_per_atom": -2.623, "energy_above_hull_meV_per_atom": 0, "cohesive_energy_eV_per_atom": 5.82, "band_gap_eV": 2.48, "gap_is_direct": true, "least_direct_gap_eV": 2.48, "density_g_per_cm3": 11.11, "volume_Å3_per_atom": 12.1, "magnetic_order": "antiferromagnetic", "kind_of_order_is_decided_in_this_method": true, "net_moment_μB_per_formula_unit": 0.0, "formation_energy_with_spin_orbit_eV_per_atom": -2.616, "band_gap_with_spin_orbit_eV": 2.33, "dimensions_of_bonding": 3, "is_polar": false, "nearest_neighbours_Å": {"Pt–O": 2.02, "Mg–O": 2.05, "Cm–O": 2.32}, "neighbours": {"Mg": "6 O (2 at 2.05 and 4 at 2.07 Å) [MgO₆ octahedron]", "Pt": "6 O (2 at 2.02 and 4 at 2.03 Å) [PtO₆ octahedron]", "Cm": "8 O at 2.32 to 2.75 Å [1 more O at 3.22 Å]", "O1": "1 Pt at 2.02 Å, 1 Mg at 2.05 Å and 2 Cm at 2.32 and 2.40 Å", "O2": "1 Pt at 2.03 Å, 1 Mg at 2.07 Å and 3 Cm (1 at 2.36, 1 at 2.58 and 1 at 2.74 Å)", "O3": "1 Pt at 2.03 Å, 1 Mg at 2.07 Å and 3 Cm (1 at 2.37, 1 at 2.57 and 1 at 2.75 Å)"}, "shortest_distances_of_other_pairs_Å": {"Mg–Cm": 3.17, "Pt–Cm": 3.17, "Cm–Cm": 3.82, "Mg–Pt": 3.9}, "lowest_mixture_of_other_formulas": [{"formula": "Pt2Cm2O7", "space_group": "Fd-3m", "share_of_atoms": 0.55, "formation_energy_eV_per_atom": -2.058, "structure_is_by_analogy": true}, {"formula": "Cm2O3", "space_group": "Ia-3", "share_of_atoms": 0.25, "formation_energy_eV_per_atom": -3.499, "structure_is_by_analogy": true}, {"formula": "MgO", "space_group": "Fm-3m", "share_of_atoms": 0.2, "formation_energy_eV_per_atom": -2.973, "structure_is_from": "the Materials Project"}], "energy_above_that_mixture_meV_per_atom": -21}, "notes_on_the_results": {"notes": ["Through its 6 O, Mg shares faces with 2 Cm, edges with 4 Cm, and corners with 6 Pt and 2 Cm. Through its 6 O, Pt shares faces with 2 Cm, edges with 4 Cm, and corners with 6 Mg and 2 Cm. Through its 8 O, Cm shares faces with 1 Mg and 1 Pt, edges with 2 Mg, 2 Pt and 4 Cm, and corners with 1 Mg, 1 Pt and 6 Cm.", "The formation energy is relative to hcp Mg, fcc Pt, antiferromagnetic distorted double hcp Cm and O₂ molecules.", "The relaxed crystal is itself among the listed phases, one built by analogy with a form of Sm₂MgPtO₆.", "The band gap is direct, at a point near k = (0.5, 0.5, −0.39). Here k is in the reciprocal axes of the conventional cell."]}, "run_times": {"relaxation_and_ground_state": ["r²SCAN single point, 7 runs (20 atoms, spin-polarised): from 52 s (40 k-points, light settings) to 98 s (36 k-points, light settings) on 4 vCPUs (Intel Xeon), summing to 7.7 min.", "r²SCAN single point, 12 runs (spin-polarised): from 9 s (40 atoms, 24 k-points, light settings) to 1.8 min (20 atoms, 168 k-points) on 16 vCPUs, summing to 6.0 min.", "r²SCAN relaxation (20 atoms, 36 k-points, spin-polarised, 8 steps): 38 s on 16 vCPUs (AMD EPYC).", "r²SCAN single point with band energies, 3 runs (20 atoms, 168 k-points, spin-polarised): from 41 s (bands at 11 k-points) to 2.7 min (bands at 92 k-points) on 16 vCPUs, summing to 4.1 min.", "r²SCAN single point with band energies (20 atoms, 24 k-points, bands at 13 k-points, spin-polarised): 3.2 min on 4 vCPUs (Intel Xeon).", "r²SCAN+SOC single point with band energies, 2 runs (20 atoms, 24 k-points): 3.4 min (bands at 13 k-points) and 11 min (with a search for the band edges over many further k-points) on 16 vCPUs.", "Together these used 7.5 vCPU-hours."]}}